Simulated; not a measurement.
{"formula": "BaSn3Te4", "space_group": "Cmmm", "property": "relaxed structure and formation energy", "method": {"name": "r²SCAN+rVV10", "program": "our DFT code", "known_error": "On compounds with a large volume per atom in our tests, it missed measured formation enthalpies by 0.06 eV per atom and volumes by 1.7% on average. Its competing phases and elements may have used any of our builds. Put on one zero, their energies agreed within 0.13 meV per atom in nine of ten, but about one magnetic run in fifty ended in another state."}, "notes": ["The values with spin–orbit coupling rest on a further run, with no atom moved. All the others leave it out. In our tests on six compounds, our DFT code and VASP differed by 0.01 eV per atom on average in the coupling's effect on the formation energy.", "The hull is built from a list of measured and predicted phases of these elements, in the same method. Most of those were relaxed by a learned potential and then loosely by DFT, which in a few left the potential's cell as it was.", "A label such as Sn1 counts that element's sites, in the structure's order.", "The formation energy is relative to bcc Ba, grey Sn and trigonal Te.", "Our list of phases has no other structure of this formula, so none was compared.", "Its two gaps alone don't show whether spin–orbit coupling has inverted the bands.", "With spin–orbit coupling a gap in r²SCAN+rVV10 is usually too narrow, unless the bands are inverted, so it needn't be nearer the real one than the gap without."], "caution": "Some of these results are doubtful; see the notes after them.", "structure": {"cell": {"a": 9.276, "b": 13.056, "c": 4.595}, "sites": [["Ba", "2a", 0, 0, 0], ["Sn", "2b", 0.5, 0, 0], ["Sn", "4f", 0.25, 0.25, 0.5], ["Te", "4h", 0.2671, 0, 0.5], ["Te", "4i", 0, 0.2589, 0]], "relaxed_in": "r²SCAN+rVV10", "before_relaxation": {"source": "a calculated one from the Alexandria database", "space_group": "Cmmm", "cell": {"a": 9.384, "b": 13.197, "c": 4.638}, "sites": [["Ba", "2a", 0, 0, 0], ["Sn", "2b", 0.5, 0, 0], ["Sn", "4f", 0.25, 0.25, 0.5], ["Te", "4h", 0.267, 0, 0.5], ["Te", "4i", 0, 0.2589, 0]]}}, "values": {"formation_energy_eV_per_atom": -0.678, "energy_above_hull_meV_per_atom": 63, "cohesive_energy_eV_per_atom": 3.51, "band_gap_eV": 0.44, "gap_is_direct": false, "least_direct_gap_eV": 0.5, "density_g_per_cm3": 5.99, "volume_Å3_per_atom": 34.78, "magnetic_order": "none", "formation_energy_with_spin_orbit_eV_per_atom": -0.666, "band_gap_with_spin_orbit_eV": 0.22, "least_direct_gap_with_spin_orbit_eV": 0.26, "dimensions_of_bonding": 3, "is_polar": false, "nearest_neighbours_Å": {"Sn–Te": 3.15, "Ba–Te": 3.38}, "neighbours": {"Ba": "6 Te at 3.38 Å [BaTe₆ octahedron, angles 86 to 94°]", "Sn1": "6 Te at 3.15 Å [SnTe₆ octahedron, angles 86 to 94°]", "Sn2": "6 Te at 3.27 Å [SnTe₆ octahedron, angles 86 to 94°]", "Te1": "4 Sn (2 at 3.15 and 2 at 3.27 Å) and 2 Ba at 3.38 Å", "Te2": "5 Sn (1 at 3.15 and 4 at 3.27 Å) and 1 Ba at 3.38 Å"}, "lowest_mixture_of_other_formulas": [{"formula": "SnTe", "space_group": "Fm-3m", "share_of_atoms": 0.75, "formation_energy_eV_per_atom": -0.283, "structure_is_from": "the Materials Project"}, {"formula": "BaTe", "space_group": "Fm-3m", "share_of_atoms": 0.25, "formation_energy_eV_per_atom": -2.114, "structure_is_from": "the Materials Project"}], "energy_above_that_mixture_meV_per_atom": 63}, "notes_on_the_results": {"notes": ["A learned potential took the relaxation's first steps, and DFT finished it. Its relaxation looked for no distortion of lower symmetry, except any that an order of spins or orbitals brings. A separate calculation of its harmonic phonons, in the same method, gave an imaginary mode. That may mean that the crystal would distort at 0 K. These values are for the structure as given.", "With a gap as narrow as this crystal's, r²SCAN+rVV10 can put the wrong valley lowest, as it does in Ge.", "Through its 6 Te, Ba shares edges with 2 Ba and 10 Sn, and corners with 6 Sn. Through its 6 Te, Sn1 shares edges with 2 Ba and 10 Sn, and corners with 6 Ba. Through its 6 Te, Sn2 shares edges with 4 Ba and 8 Sn, and corners with 6 Sn (Sn–Te–Sn 174 to 176°).", "No moments survive from a start with parallel spins.", "The band gap is indirect, from Γ to the zone-boundary point k = (0, 1, 0.5). The least direct gap lies at the zone-boundary point k = (0, 1, 0.5). Here k is in the reciprocal axes of the conventional cell.", "In r²SCAN+rVV10, a gap as narrow as this crystal's is often half the real one, or less."]}, "run_times": {"relaxation_and_ground_state": ["The learned potential PET-MAD, first guess at the structure, which DFT may not use (8 atoms): 14 s on 4 vCPUs (AMD EPYC).", "Our DFT code, r²SCAN+rVV10 single point, 2 runs (8 atoms): 11 s (54 k-points) and 16 s (32 k-points, spin-polarised) on 4 vCPUs (AMD EPYC).", "Our DFT code, r²SCAN+rVV10 relaxation, 2 runs (8 atoms): 8 s (80 k-points, 5 steps) and 12 s (128 k-points, 4 steps) on 16 vCPUs (AMD EPYC).", "Our DFT code, r²SCAN+rVV10 single point with band energies (8 atoms, 105 k-points, bands at 86 k-points): 7 s on 16 vCPUs (AMD EPYC).", "Our DFT code, r²SCAN+rVV10 single point with band energies (8 atoms, 105 k-points, bands at 8 k-points): 16 s on 4 vCPUs (AMD EPYC).", "Our DFT code, r²SCAN+rVV10+SOC single point with band energies, 2 runs (8 atoms, 54 k-points): 12 s (bands at 8 k-points) and 18 s (with a search for the band edges over many further k-points) on 16 vCPUs (AMD EPYC).", "Together these used 19 vCPU-minutes."]}}